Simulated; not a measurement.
{"fragment": "Al(CH3)3I", "formula": "AlC3H9I", "face": "Mo(110)", "about": "Part of a network of reactions for the thermal atomic layer deposition of Mo on itself. The slab was cut from the crystal at rev-vdW-DF2's lattice (a = 3.149 Å), and is 6.7 Å thick, with its lowest 50% of atoms held. In rev-vdW-DF2's tests of this slab with Cl, CO and an adatom, a finer k-mesh than the energies' moved an energy of adsorption by up to 0.03 eV (1.5%), a wider cell (where the site was the same) by 0.02 eV (0.8%), and more held layers by 0.02 eV (0.9%), where the percentages are of those energies' mean size. ", "method": "Plane-wave PAW DFT. rev-vdW-DF2 made the structures and vibrations, from starts that learned potentials proposed, and r²SCAN+rVV10, optB88-vdW and RPBE are single points on those structures. optB88-vdW is close kin to rev-vdW-DF2, so their agreement shows little, and RPBE has no dispersion, so it binds large fragments too weakly. A star marks what is adsorbed. Each fragment is alone in its cell on a clean face, where a film that grows is crowded and rough. Energies are electronic, with no zero-point energy unless they say so. The slab is Mo64, with its lowest 32 atoms held, in a cell of 1.12 nm² by 25 Å, with a dipole correction. Its k-mesh is 2×2 shifted for structures and 3×3 for energies, which are extrapolated from a Gaussian smearing of 0.2 eV. Each energy had a search for lower electronic states. rev-vdW-DF2's also tested for a magnet, and the other methods have spin only where it found one. Free molecules and solids were relaxed in rev-vdW-DF2 too, in cells and meshes of their own, and each method has one cutoff for them and the slab. Atoms count as bonded within 1.22 times the sum of their covalent radii plus 0.1 Å, and hollows of different stacking aren't told apart. Wavenumbers are with the slab held still, so by the reduced mass the stretch of a bond to one of its atoms is too low, by up to about half where that atom is much the lighter.", "search": "The learned potential PET-MAD relaxed 112 starts, which were made by docking it at random sites. It then tried 96 changes to the lowest. Another learned potential relaxed 144 more starts. DFT relaxed 6 of the proposed structures.", "known_errors": ["Against 9 binding energies of H, O and small molecules on Ru, Rh and Ir, derived from measurements, the mean absolute error was 0.33 eV (29% of the mean size) in rev-vdW-DF2, 0.49 (43%) in r²SCAN+rVV10, 0.33 (29%) in optB88-vdW and 0.29 (25%) in RPBE. In rev-vdW-DF2, all of them were too strong. RPBE's error is mostly that of NH₃ and two alkanes, which it binds too weakly or not at all. In rev-vdW-DF2, 7 differences between them of over 0.2 eV (0.61 on average) were 25% off, and 100% had the right sign. So rev-vdW-DF2 missed our pass mark (0.2 eV and 25%, with differences under 50% off and 85% right in sign). Trends between faces are barely tested. No measured case had a halogen, a precursor or a large ligand, or was on Mo or a compound.", "In all 26 whole reactions that were checked against tabulated enthalpies (of metal halides, carbonyls and RuO₄), all four methods put the way from the gaseous precursor to the film too far uphill, by a mean 1.6 to 1.9 eV a molecule (47% to 57% of the mean size). Their spread doesn't show this error, and how it's shared among the steps is unknown.", "A random 75 early fragments were searched again, about three times as hard and from another seed. In rev-vdW-DF2 that found a state over 0.1 eV lower (3% of a mean formation energy) in 6 of them, by at most 0.8 eV. The larger ones among them had had about 50 to 65 starts on PET-MAD, where later ones have 112."], "first_starts_that_became_something_else_on_PET-MAD": {"Al(CH3)2* + CH3* + I*": 39, "Al(CH3)3* + I*": 35, "Al(CH3)2I* + CH3*": 14, "Al(CH3)I* + 2 CH3*": 3, "others": 4}, "formation_energy_eV": {"reaction": "Al(solid) + 3 CH4(g) + HI(g) → Al(CH3)3I* + 2 H2(g)", "rev-vdW-DF2": -1.26, "r²SCAN+rVV10": -1.48, "optB88-vdW": -1.49, "RPBE": 0.42, "range": "1.91 eV, 164% of their mean size (0.23 eV without RPBE)", "signs": "differ, but only by RPBE's"}, "in_rev-vdW-DF2": {"bonded": "I to 3 Mo", "bonds_to_the_slab_Å": {"I14–Mo(s)": [2.86, 2.92, 2.92]}, "own_bonds_Å": {"Al1–C2": 1.98, "Al1–C6": 1.98, "Al1–C10": 1.96, "Al1–I14": 3.19}, "bader_charge_e": -0.57, "bader_charges_e": {"Al1": 2.23, "C2": -0.75, "C6": -0.75, "C10": -0.73, "I14": -0.48}, "work_function_eV": {"clean": 4.84, "with_it": 4.18}, "d_band_centre_of_the_bonded_atoms_when_clean_eV": -0.21, "largest_move_of_a_slab_atom_Å": 0.11, "wavenumbers_cm-1": "47 56 67 69 76 91 95 114 117 125 159 195 207 234 251 504 525 577 602 633 636 674 708 727 1073 1079 1183 1350 1355 1396 1401 1401 1404 2639 2641 2751 2752 2929 2994 2994 2995 3015", "poses_and_their_eV_above_it_on_the_structures_mesh": [["I to 3 Mo", 0.0], ["C to 1 Mo; I to 3 Mo", 0.01], ["I to 3 Mo", 0.05]], "structure_Å": "Al1 0.00 0.00 3.73; C2 -1.50 -0.95 2.84; H3 -1.04 -1.67 2.10; H4 -2.12 -0.18 2.31; H5 -2.19 -1.56 3.43; C6 0.39 1.73 2.84; H7 -0.54 2.05 2.31; H8 1.23 1.54 2.10; H9 0.74 2.59 3.43; C10 0.61 -0.44 5.54; H11 0.60 -1.52 5.73; H12 -0.05 0.03 6.28; H13 1.63 -0.07 5.73; I14 2.35 -1.66 2.36; Mo(s) 3.89 -0.82 0.03; Mo(s) 1.06 -0.75 -0.03; Mo(s) 2.07 -3.40 0.03"}, "doubts": ["Some of these results are doubtful; see the notes after them."], "notes_on_the_results": {"doubts": ["It has a pose 1.26 eV lower in rev-vdW-DF2 that counts as broken, though its Al–C distance is only 2.77 Å, so its energy depends on where a bond is taken to end.", "In DFT 1 of its 6 starts didn't stay whole, and the lowest of those became Al(CH3)2I* + CH3*, so this minimum may be a high and short-lived one, whose energy is no guide to how strongly the face binds it."]}, "run_times": ["a search for a fragment's poses with the learned potential PET-MAD (78 atoms): 471 s on 16 vCPUs (AMD EPYC).", "relaxations with a learned potential, and not DFT (78 atoms): 39 s on one shared H100.", "rev-vdW-DF2 relaxation of a slab, 7 runs (64 to 78 atoms): 29 to 678 s each on 16 vCPUs (AMD EPYC, Intel Xeon).", "rev-vdW-DF2 single point on a slab, with a search for lower electronic states, 4 runs (64 to 78 atoms): 20 to 437 s each on 16 vCPUs (AMD EPYC).", "r²SCAN+rVV10 single point on a slab, with a search for lower electronic states, 2 runs (64 to 78 atoms): 166 to 613 s each on 16 vCPUs (AMD EPYC, Intel Xeon).", "optB88-vdW single point on a slab, with a search for lower electronic states, 2 runs (64 to 78 atoms): 41 to 71 s each on 16 vCPUs (AMD EPYC).", "RPBE single point on a slab, with a search for lower electronic states, 2 runs (64 to 78 atoms): 45 to 94 s each on 16 vCPUs (AMD EPYC, Intel Xeon).", "rev-vdW-DF2 force constants of an adsorbate by finite differences in the DFT code, 3 runs (78 atoms): 635 to 1,573 s each on 16 vCPUs (Intel Xeon)."]}